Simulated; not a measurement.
{"formula": "ScRh4Ge6", "space_group": "I-42m", "property": "plasma frequency and Fermi velocity", "method": {"name": "r²SCAN", "program": "The DFT code and BoltzTraP2 26.3.1", "known_error": "In our tests on 28 metals, its plasma frequencies missed the measured ones by 13% in the median and were mostly too high, most of all in the magnets Fe and FeSn, at 1.7 and 2.6 times the measured."}, "notes": ["BoltzTraP2 interpolated the bands from 102 irreducible k-points. The sums over the Fermi surface are at 300 K, without spin–orbit coupling. The plasma frequency is Drude's, unscreened. All electrons are taken to have one mean free path λ, which isn't calculated. Correlations that make electrons heavier are left out."], "structure": {"cell": {"a": 6.488, "c": 8.94}, "sites": [["Sc", "2a", 0, 0, 0], ["Rh", "8i", 0.1895, 0.1895, 0.4196], ["Ge", "4c", 0, 0.5, 0], ["Ge", "8i", 0.1586, 0.1586, 0.7032]], "relaxed_in": "r²SCAN", "starting_structure": "a calculated one from the Alexandria database"}, "values": {"plasma_frequency_eV": 2.76, "rms_fermi_velocity_1e5_m_per_s": 3.36, "resistivity_times_mean_free_path_1e-16_ohm_m2": 25.2, "lowest_plasma_frequency_eV": 2.18, "highest_plasma_frequency_eV": 3.01, "resistivity_times_mean_free_path_along_best_axis_1e-16_ohm_m2": 22.4, "resistivity_times_mean_free_path_along_worst_axis_1e-16_ohm_m2": 33.5}, "ground_state": {"method": "r²SCAN", "program": "dft", "energy_above_hull_meV_per_atom": 65, "magnetic_order": "none"}, "notes_on_the_results": {"notes": ["The plasma frequency is 3.01 eV in the ab plane and 2.18 along c, with a root mean square of 2.76. On their own k-mesh, these sums have 0.44 states per eV and atom at the Fermi level.", "The resistivity times λ is 22.4 × 10⁻¹⁶ Ω m² in the ab plane and 33.5 along c, with a harmonic mean of 25.2."]}, "run_times": {"this_property": ["r²SCAN single point with band energies (11 atoms, 6×6×6 k-mesh, bands at 46 k-points): 64 s on 4 vCPUs (Intel Xeon).", "r²SCAN single point with band energies, 2 runs (11 atoms, 6×6×6 k-mesh): 8 s (bands at 102 k-points) and 31 s (bands at 320 k-points) on 16 vCPUs (AMD EPYC).", "BoltzTraP2, band interpolation and Boltzmann transport, 2 runs (11 atoms, 4 bands): 4 s (46 irreducible k-points) and 4 s (102 irreducible k-points) on 4 vCPUs (AMD EPYC).", "Together these used 15 vCPU-minutes."]}}